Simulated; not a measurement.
{"formula": "Cu3Mn3Se8", "space_group": "R-3m", "property": "orbital make-up of the electronic states", "method": {"name": "r²SCAN, with Löwdin's projections of the states", "program": "our DFT code", "known_error": "In our tests on 61 crystals, our DFT code and VASP agreed within 0.05 eV on a centre and 1 point on a share nine times in ten, but another choice of orbitals often changes a share by 10 to 60% of itself, and typically moves a centre by 0.1 eV, or by 0.3 for an early metal's d and 0.7 for a metal's p."}, "notes": ["Our DFT code projects the states on free atoms' orbitals, made orthogonal by Löwdin's method, and our own script averages over energy, so counts and shares are approximate.", "A shell's centre is the mean energy of the middle 80% of its filled states, over all its element's atoms, and its marks are the means around their 10% and 90% points. Its count includes its share of the bonds, so a formally empty shell has one too.", "Energies are from the Fermi level, and states are counted down to −12 eV, or −17 for Se 4p. A shell may have gaps between its marks, so its centre is a mean and needn't be a level. Weight in a distant band can pull a mark far out, and the centre too.", "Densities of states are of both spins, and are converged to about 5%, except beside narrow peaks and in dips. Those at the Fermi level are averaged over about 0.1 eV, so beside a steep edge they take in its tail.", "The rest of the states lies in shells that aren't named, such as most elements' outer s, or in no orbital, as between the atoms. Most metals' empty p shells aren't projected on, so their neighbours' counts and shares take in part of that weight.", "These states are calculated without spin–orbit coupling, which would split Se 4p.", "The remaining notes are on the crystal's structure and ground state.", "Without a U, r²SCAN can turn an insulating sulfide or selenide with moments into a metal, as r²SCAN did GaV₄S₈ in our tests, though most such metals had no gap in HSE06 either.", "r²SCAN can give a metal moments that are too large, or that the real one lacks, and can choose the wrong order."], "values": {"filled_shells": {"Cu 3d": {"electrons_per_atom": 9.6, "centre_eV": -2.74, "lower_mark_eV": -4.1, "upper_mark_eV": -1.4}, "Mn 3d": {"electrons_per_atom": 5.3, "centre_eV": -3.54, "lower_mark_eV": -4.9, "upper_mark_eV": -1.7}, "Se 4p": {"electrons_per_atom": 4.7, "centre_eV": -3.39, "lower_mark_eV": -5.5, "upper_mark_eV": -0.9}}, "states_at_the_fermi_level_per_eV_per_atom": 0.58, "mean_states_per_eV_per_atom_in_ranges_from_the_fermi_level": {"−1.5 to 0 eV": 0.5, "−0.3 to 0 eV": 0.51, "0 to 0.3 eV": 0.51, "0 to 1.5 eV": 0.45}, "shares_at_the_fermi_level_percent": {"Se 4p": 64, "Cu 3d": 18, "Mn 3d": 14, "the rest": 5}, "states_at_the_fermi_level_per_eV_per_atom_of_its_element": {"Cu 3d": 0.48, "Mn 3d": 0.37, "Se 4p": 0.65}}, "structure": {"cell": {"a": 7.332, "c": 18.035}, "sites": [["Cu", "3a", 0, 0, 0], ["Cu", "6c", 0, 0, 0.3784], ["Mn", "9d", 0.5, 0, 0.5], ["Se", "6c", 0, 0, 0.2448], ["Se", "18h", 0.1563, 0.8437, 0.0865]], "relaxed_in": "r²SCAN", "starting_structure": "a calculated one from the Alexandria database"}, "ground_state": {"method": "r²SCAN", "program": "our DFT code", "energy_above_hull_meV_per_atom": 27, "magnetic_order": "ferromagnetic"}, "notes_on_the_results": {"notes": ["Within 1.5 eV of the Fermi level the density of states, per eV and atom and averaged over about 0.1 eV, is highest (0.81) at the lower end of that range. Within 1.5 eV of the Fermi level it is lowest (0.34) at +0.65 eV."]}, "run_times": {"this_property": ["Our DFT code, r²SCAN single point with density of states (14 atoms, 6×6×6 k-mesh, 11×11×11 k-mesh for the density of states, spin-polarised): 55 s on 16 vCPUs (AMD EPYC)."]}}